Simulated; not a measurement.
{"formula": "FeGeOTe", "space_group": "P2_12_12_1", "property": "effective masses", "method": {"name": "r²SCAN without spin–orbit coupling or phonons, as the bare bands' conductivity masses, averaged over each edge's carriers at 300 K", "program": "The DFT code and BoltzTraP2 26.3.1", "known_error": "We have no test on magnets, whose masses depend strongly on the functional."}, "notes": ["A carrier's mass is the harmonic mean over directions.", "The distance to the next band is the least at one k-point, among the states within 0.1 eV of the edge.", "Spin–orbit coupling on its heavy atoms can change the masses markedly.", "The moments are held in their order, which a real crystal may have lost at 300 K. Another order, even of nearly the same energy, can halve or double a heavy mass.", "Coordinates of k are in the reciprocal axes of the conventional cell.", "The remaining notes are on the crystal's structure and ground state.", "r²SCAN can choose the wrong magnetic order, or give one to a crystal that really has none."], "caution": "Some of these results are doubtful; see the notes after them.", "structure": {"cell": {"a": 5.89, "b": 6.709, "c": 8.374}, "sites": [["Fe", "4a", 0.0305, 0.1964, 0.0041], ["Ge", "4a", 0.0632, 0.6468, 1.026], ["O", "4a", 0.2375, 0.4178, 1.0142], ["Te", "4a", 0.255, 0.0178, 0.749]], "relaxed_in": "r²SCAN", "starting_structure": "a calculated one from the Open Quantum Materials Database"}, "values": {"electron_mass_mₑ": 0.21, "electron_masses_by_direction_mₑ": {"along c": 0.12, "along b": 0.24, "along a": 0.7}, "electron_density_of_states_mass_mₑ": 0.44, "effective_density_of_conduction_states_at_300_K_per_cm3": 7.4e+18, "conduction_bottom_at": "near k = (0.08, 0, 0.12)", "distance_to_the_next_conduction_band_of_its_spin_eV": 0.6, "hole_mass_mₑ": 0.39, "hole_masses_by_direction_mₑ": {"along c": 0.33, "along a": 0.42, "along b": 0.44}, "hole_density_of_states_mass_mₑ": 0.94, "effective_density_of_valence_states_at_300_K_per_cm3": 2.3e+19, "valence_top_at": "near k = (0.14, 0, 0.09)", "distance_to_the_next_valence_band_of_its_spin_eV": 0.0}, "ground_state": {"method": "r²SCAN", "program": "dft", "energy_above_hull_meV_per_atom": 229, "magnetic_order": "antiferromagnetic"}, "notes_on_the_results": {"notes": ["The valence band comes within 0.02 eV of its top at a point near k = (0.13, 0, 0.1) too.", "The real crystal may be a metal, without these band edges.", "The remaining notes are on the crystal's structure and ground state.", "Without a U, the gap in r²SCAN of a compound with moments on an open d shell can be several times too narrow."]}, "run_times": {"this_property": ["r²SCAN single point with band energies, 7 runs (16 atoms, 120 k-points, spin-polarised): from 28 s (bands at 2 k-points) to 1.9 min (bands at 320 k-points) on 16 vCPUs (AMD EPYC), summing to 8.1 min.", "BoltzTraP2, band interpolation and Boltzmann transport (16 atoms, 8 bands, 787 irreducible k-points): 32 s on 4 vCPUs (AMD EPYC).", "Together these used 2.2 vCPU-hours."]}}